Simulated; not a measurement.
{"material": "amorphous Si₉₅B₅ oxynitride with 58% N", "family": "silicate glasses and oxynitrides", "design": {"base": "Si", "second": "B", "second_percent": 5, "third": null, "third_percent": 0, "fourth": null, "fourth_percent": 0, "nitrogen": 58}, "nominal_atomic_percent": {"B": 1.98, "N": 35.08, "O": 25.41, "Si": 37.53}, "method": "One cell of this glass, which learned potentials quenched from the melt and DFT then relaxed. One cell's values scatter about the glass's. Springs kept the hot anions from pairing. So fast a quench leaves more disorder than a real glass has, and the composition may really crystallise or unmix. VASP then calculated the cells in r²SCAN+rVV10 at one k-point, without spin. A cell counts as relaxed if no force is over 0.15 eV/Å. A learned potential proposes how the ions follow a strain or a field, and directions in which it slides are pinned. That can leave one cell's modulus a fifth too high. The moduli are Voigt's averages, an upper bound. Neighbours are counted within 1.32 times the cation's usual distance to its three nearest anions, and their means are over the cations. The mean bond length averages each kind of bond's median. The formation energy is from the elements' crystals and molecules, whose runs had their own cutoff and k-meshes, with no correction. The electrons' responses are plain r²SCAN's. The spectrum is of independent electrons on a finer mesh, with the empty bands raised by HSE06's shift. Tauc's line is fitted where α is 30,000 to 200,000 per cm, and no gap is given where it ends well below the cells' lowest transitions. The index is at 633 nm, from ε∞ in a finite field, with that spectrum's dispersion.", "check_against_measurements": {"summary": "Against measurements on dense films and bulk glasses of oxides and oxynitrides, this method's mean error, and its root-mean-square error in a change, were: density 1% low and 5% (45 cases); Young's modulus 18% low and 21% (29 cases); index 1% high and 3% (34 cases); dielectric constant κ 3% low and 37% (76 cases); Tauc gap 13% low and 23% (31 cases, and 1 with no value). Over amorphous materials of all sorts, they were 1% high and 2% for 50 bond lengths, and 1% high and 13% for 53 coordination numbers. No formation energy or thermal conductivity was compared.", "properties": {"density": {"bar": "met", "least_change_taken_as_resolved": "12%"}, "Young's modulus": {"bar": "missed, with an error in a change of 21% (23% among films), against a bar of 11% and 64% for predicting no change", "least_change_taken_as_resolved": "26%"}, "refractive index": {"bar": "missed, with an error in a change of 4.1% among films, against a bar of 3.5% and 19% for predicting no change", "least_change_taken_as_resolved": "7%"}, "dielectric constant κ": {"bar": "missed, with an error in a change of 37% (45% among films), against a bar of 15% and 90% for predicting no change", "least_change_taken_as_resolved": "57%"}, "Tauc gap": {"bar": "missed, with an error in a change of 23%, against a bar of 9% and 39% for predicting no change", "least_change_taken_as_resolved": "26%"}, "mean bond length": {"bar": "missed, with an error in a change of 2.7% among films, against a bar of 2% and 22% for predicting no change", "least_change_taken_as_resolved": "4%"}, "mean coordination number": {"bar": "missed, with an error in a change of 13% (15% among films), against a bar of 10% and 69% for predicting no change", "least_change_taken_as_resolved": "17%"}}}, "atoms_in_the_cell": {"B": 2, "N": 34, "O": 26, "Si": 37}, "density_g_per_cm3": 2.668, "youngs_modulus_gpa": 164.951, "mean_coordination": 4.0, "mean_bond_length_angstrom": 1.69, "formation_energy_ev_per_atom": -1.761, "static_dielectric_constant": 6.016, "refractive_index": 1.77, "tauc_gap_ev": 5.475, "bulk_modulus_gpa": 104.791, "shear_modulus_gpa": 66.639, "electronic_dielectric_constant": 3.07, "hse06_gap_between_levels_at_gamma_ev": 4.782, "failures": [], "structure_from_the_learned_potential": {"cubic_cell_side_angstrom": 10.692, "positions_angstrom": {"B": [[2.52, 6.816, 6.829], [7.915, 7.837, 0.859]], "N": [[1.817, 0.663, 4.224], [2.603, 0.014, 9.781], [5.278, 7.012, 3.876], [4.394, 0.497, 4.088], [0.325, 4.122, 0.971], [3.466, 1.497, 8.128], [7.192, 1.436, 3.56], [9.399, 8.85, 8.989], [5.025, 8.306, 6.316], [7.09, 4.575, 3.979], [7.931, 7.223, 4.311], [5.657, 3.097, 1.959], [0.915, 7.528, 9.367], [9.398, 6.396, 7.724], [3.379, 2.808, 5.752], [4.408, 4.528, 3.841], [9.366, 7.691, 0.815], [6.931, 2.548, 10.059], [9.418, 5.44, 2.613], [5.507, 5.581, 6.203], [2.437, 5.519, 10.291], [9.389, 8.861, 6.11], [10.305, 3.516, 6.768], [5.191, 0.848, 10.601], [9.843, 0.973, 5.55], [1.642, 2.845, 9.653], [3.996, 3.499, 0.311], [7.787, 4.305, 7.884], [10.612, 3.114, 3.858], [7.23, 8.515, 7.794], [6.855, 10.508, 5.79], [5.747, 3.073, 7.556], [3.318, 7.023, 8.013], [10.12, 0.821, 2.602]], "O": [[2.791, 10.096, 1.848], [8.484, 2.975, 2.142], [0.662, 9.45, 0.415], [0.992, 6.704, 1.594], [3.172, 8.799, 4.102], [7.504, 0.029, 9.3], [2.754, 4.901, 2.147], [7.133, 7.376, 1.878], [0.29, 4.999, 8.87], [1.6, 4.698, 5.007], [0.505, 1.133, 7.969], [2.947, 2.798, 3.291], [9.517, 3.334, 9.346], [5.756, 6.041, 8.524], [9.632, 5.366, 5.151], [8.695, 9.774, 3.991], [3.092, 8.236, 10.659], [10.41, 7.822, 3.491], [5.167, 10.16, 8.205], [8.431, 1.716, 7.671], [3.113, 6.767, 5.587], [7.789, 0.491, 1.122], [1.191, 6.569, 6.853], [3.475, 4.145, 8.188], [7.184, 8.467, 10.59], [6.214, 9.445, 3.345]], "Si": [[0.12, 1.31, 4.015], [7.768, 9.155, 9.267], [4.071, 2.844, 7.338], [8.879, 8.014, 7.5], [5.623, 5.425, 4.506], [1.637, 5.318, 1.102], [6.974, 3.097, 3.028], [9.99, 3.83, 2.367], [8.471, 5.616, 4.039], [2.282, 9.635, 0.369], [1.884, 1.339, 8.854], [7.295, 2.724, 8.355], [8.538, 1.108, 2.425], [4.053, 3.837, 2.198], [6.929, 0.875, 10.503], [4.231, 0.378, 9.205], [6.06, 9.479, 6.977], [9.237, 8.308, 4.491], [6.125, 0.18, 4.189], [4.929, 6.846, 7.329], [10.431, 8.411, 10.264], [0.042, 4.162, 5.232], [10.178, 6.921, 2.138], [2.572, 7.105, 9.601], [0.311, 6.512, 8.2], [2.98, 3.984, 9.739], [9.976, 1.833, 7.053], [4.168, 7.824, 4.903], [9.437, 4.545, 7.979], [6.229, 4.775, 7.518], [3.215, 1.632, 4.528], [2.967, 10.244, 3.441], [6.625, 7.867, 3.332], [2.996, 4.031, 4.579], [5.406, 2.593, 0.291], [8.651, 10.407, 5.528], [0.235, 3.69, 10.006]]}}, "structure_relaxed_by_dft": {"cubic_cell_side_angstrom": 10.672, "positions_angstrom": {"B": [[2.542, 6.755, 6.838], [7.884, 7.818, 0.843]], "N": [[1.809, 0.67, 4.22], [2.594, 0.016, 9.769], [5.26, 6.998, 3.868], [4.375, 0.492, 4.075], [0.342, 4.091, 0.986], [3.472, 1.488, 8.116], [7.17, 1.438, 3.553], [9.366, 8.824, 8.97], [4.996, 8.309, 6.292], [7.09, 4.574, 3.976], [7.914, 7.23, 4.291], [5.65, 3.107, 1.96], [0.917, 7.534, 9.332], [9.387, 6.391, 7.685], [3.385, 2.809, 5.734], [4.417, 4.522, 3.839], [9.333, 7.676, 0.802], [6.913, 2.528, 10.048], [9.407, 5.432, 2.604], [5.553, 5.595, 6.207], [2.421, 5.507, 10.254], [9.356, 8.872, 6.081], [10.295, 3.515, 6.761], [5.178, 0.832, 10.597], [9.822, 0.988, 5.529], [1.646, 2.841, 9.614], [3.998, 3.495, 0.3], [7.785, 4.302, 7.926], [10.575, 3.113, 3.863], [7.204, 8.488, 7.757], [6.828, 10.502, 5.779], [5.756, 3.069, 7.538], [3.336, 7.029, 8.01], [10.11, 0.829, 2.575]], "O": [[2.774, 10.085, 1.853], [8.47, 2.962, 2.136], [0.648, 9.433, 0.422], [0.986, 6.694, 1.574], [3.136, 8.77, 4.101], [7.487, 0.027, 9.268], [2.783, 4.931, 2.134], [7.106, 7.355, 1.866], [0.206, 4.997, 8.925], [1.594, 4.694, 4.973], [0.507, 1.111, 7.946], [2.949, 2.802, 3.264], [9.517, 3.232, 9.327], [5.757, 6.038, 8.535], [9.618, 5.375, 5.149], [8.665, 9.8, 3.961], [3.084, 8.225, 10.654], [10.384, 7.835, 3.468], [5.154, 10.117, 8.214], [8.41, 1.701, 7.632], [3.133, 6.711, 5.589], [7.777, 0.476, 1.121], [1.229, 6.434, 6.884], [3.483, 4.14, 8.157], [7.143, 8.453, 10.559], [6.19, 9.432, 3.334]], "Si": [[0.115, 1.314, 4.001], [7.735, 9.129, 9.235], [4.079, 2.834, 7.32], [8.864, 8.003, 7.467], [5.628, 5.419, 4.509], [1.641, 5.307, 1.096], [6.964, 3.101, 3.029], [9.977, 3.818, 2.368], [8.463, 5.624, 4.031], [2.267, 9.622, 0.376], [1.886, 1.33, 8.831], [7.294, 2.709, 8.358], [8.517, 1.1, 2.426], [4.05, 3.838, 2.191], [6.911, 0.853, 10.485], [4.222, 0.368, 9.205], [6.035, 9.469, 6.957], [9.209, 8.328, 4.461], [6.104, 0.182, 4.178], [4.951, 6.86, 7.328], [10.403, 8.397, 10.241], [0.043, 4.168, 5.226], [10.153, 6.913, 2.123], [2.574, 7.097, 9.588], [0.303, 6.492, 8.197], [2.979, 3.978, 9.706], [9.965, 1.831, 7.039], [4.145, 7.799, 4.89], [9.43, 4.523, 7.976], [6.234, 4.774, 7.529], [3.205, 1.64, 4.506], [2.945, 10.222, 3.449], [6.596, 7.853, 3.316], [3.003, 4.047, 4.574], [5.398, 2.584, 0.303], [8.619, 10.418, 5.518], [0.227, 3.641, 10.009]]}}, "run_times": ["melt and quench on the learned potential PET-MAD-S 1.6 (with VASP's single points, to correct its pressure), 6 runs (96 to 104 atoms): 7,238 to 11,504 s each on 4 vCPUs (AMD EPYC).", "r²SCAN+rVV10 relaxation in VASP, 6 runs (96 to 104 atoms): 246 to 3,283 s each on 16 vCPUs (AMD EPYC).", "r²SCAN response to a field in VASP, 3 runs (96 to 101 atoms): 1,043 to 1,639 s each on 16 vCPUs (AMD EPYC).", "r²SCAN+rVV10 force constants in VASP, 3 runs (96 to 101 atoms): 333 to 798 s each on 16 vCPUs (AMD EPYC, Intel Xeon).", "r²SCAN+rVV10 elastic constants in VASP, 6 runs (96 to 104 atoms): 488 to 3,379 s each on 16 vCPUs (AMD EPYC, Intel Xeon).", "HSE06 levels in VASP, 4 runs (96 to 104 atoms): 106 to 2,250 s each on 16 vCPUs (AMD EPYC).", "r²SCAN optical spectrum in VASP, 4 runs (96 to 104 atoms): 477 to 1,410 s each on 16 vCPUs (AMD EPYC).", "r²SCAN response to a field in VASP, with no result: 643 s on 16 vCPUs (AMD EPYC)."]}